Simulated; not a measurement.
{"film": "amorphous In–Ga oxide (In:Ga = 1:1)", "defect": "one added H", "method": "Plane-wave PAW DFT in VASP 6.6.1, with the potentials In_d, Ga_d_GW, Zn, O and H, at 450 eV, in a periodic amorphous cell of about 72 metal atoms, made self-consistent at the one k-point (¼, ¼, ¼). Each run begins with a rough one in PBEsol, which in a charged cell gives a BRMIX warning, as it starts from neutral atoms. Every run is a single point at a structure that r²SCAN relaxed in our DFT code, in a cell that a learned potential had quenched. A defect's structure is a minimum from a search about one site. It needn't be the lowest there, nor its charge the stable one. The cell has one defect for about 100 O, and a uniform background cancels any charge. Its O are matched to the perfect film's by the least movement, which also names any vacant site, and a distance from the defect is from the nearest of that site and its H. r²SCAN and LAK are meta-GGAs, and HSE06 is a screened hybrid. A quadrupole coupling, as NMR sees it, is C_Q = eQV_zz/h, where V_zz is the largest principal value in size of the electric field gradient at the nucleus, with the atoms at rest and no spin. η is that tensor's asymmetry, from 0 to 1, and near 1 the sign of C_Q means little. Q is 2.85783 for ²H, −25.58 for ¹⁷O, 772 for ¹¹⁵In, 107 for ⁷¹Ga and 122 for ⁶⁷Zn, in mb (Pyykkö, Mol. Phys. 116, 1328, 2018), the last good to 8%. The cores are frozen, so their polarisation is left out. The atoms described are any H, any hydroxyl's O, the nearest metal to any H on metal and, where electrons are trapped, the nearby metal or pair of metals whose spheres gain most s electrons in r²SCAN. Beside an H, those must also match the metals that hold the electrons in our DFT code. If that leaves no O or no metal, the most changed one is added, which is that within 4 Å whose 1s level the defect moves most, up or down. In, Ga and Zn count as bonded to O within 2.65, 2.35 and 2.5 Å, and to H within 2.45, 2.2 and 2.25, and H to O within 1.3.", "film's_making": "The film is modelled by 8 cubic, periodic and stoichiometric cells of 180 atoms, with no surface and no hydrogen of their own. A learned potential cooled each from a melt, at 10 K/ps from 1,900 to 700 K, at no pressure. r²SCAN relaxed the cells to zero pressure, though a cube keeps a shear stress of about 1 GPa, and aged them: it put a vacancy (neutral, and +2) or a proton at each O, or a hydride beside each metal atom, relaxed, undid that and relaxed again, and kept any form that was over 0.04 eV lower with no O–O or metal–metal bond. A wider search can still find lower ones. A sputtered or ALD film isn't made so, and its structure may differ.", "known_errors": "Against PySCF's r²SCAN with all electrons in 11 small molecules, the gradients at In, Ga and Zn were on average 10 to 12% too small with the usual potentials, and 2 to 4% with semicore ones, which free the next s and p shells. With either they were about 4% too small at O, and 3% too large at H. In four cells of amorphous InGaZnO₄, semicore potentials raised In's by 10%, Ga's by 9% and Zn's by 4%. No value here is corrected for that. In five defects' cells with the usual potentials, a cutoff of 600 eV or four k-points moved an element's in r²SCAN by under 1% on average. No larger cell was tried, and no second code has repeated a film.", "lab_check": "Against seven measured couplings of Zn, Ga and O in crystalline oxides and hydroxides, r²SCAN's median miss was 20%, which misses our bar of 15%, LAK's 20% and HSE06's 18%. r²SCAN's were 20 to 26% too small at three Ga, 43% at the one Zn, and up to 17% too large at three O. With semicore potentials, which we tried afterwards, its median miss was 18%. We found none at In or H, or in a film.", "series": "Quadrupole couplings: added H atoms in amorphous In–Ga oxide (In:Ga = 1:1)", "cell": {"name": "cell 2, site 102", "atoms_with_no_defect": "In36 Ga36 O108", "side_Å": 13.21, "film's_density_g/cm³": 6.02}, "charge": "+1", "hydrogen_is": "a hydroxyl", "atoms_within_4_Å_of_the_defect_or_described_below,_by_their_numbers_in_this_cell,_xyz_in_Å": "H 180: 0.00 0.00 0.00; O 102: -0.65 0.24 0.75; O 172: 0.77 -0.30 -1.25; Ga 38: -2.34 0.36 -0.19; Ga 53: 0.38 1.55 -1.95; In 28: -0.76 -2.31 0.71; O 123: 1.19 -1.89 1.29; In 25: -0.14 2.28 1.30; O 97: -1.54 1.23 -1.80; O 111: -2.37 -1.45 -0.41; O 92: 0.69 2.76 -0.56; O 152: 1.87 1.53 1.85; Ga 63: 0.46 -1.87 -2.39; In 22: 1.67 -0.34 2.65; In 19: 2.84 -0.55 -1.36; O 114: -0.25 -3.12 -1.26; O 139: 2.23 1.46 -2.46; O 122: -1.09 1.66 3.06; O 155: -0.97 -1.27 -3.32; O 128: -2.04 3.08 0.22; O 158: -1.68 -1.94 2.69; O 82: -3.48 0.41 1.47", "about_this_form": ["The perfect film here is a lower form of the cell, to which the search for this defect led."], "nuclei": [{"nucleus": "²H of atom 180", "is": "a hydroxyl's H", "neighbours_(and_how_many_O_each_metal_has)": "nearest O at 1.022 and 1.50 Å; its O has Ga at 1.94 Å (5 O), In at 2.18 Å (6 O), In at 2.54 Å (6 O)", "C_Q_MHz": {"r²SCAN": 0.142, "LAK": 0.136, "HSE06": 0.142}, "η": {"r²SCAN": 0.05, "LAK": 0.06, "HSE06": 0.06}}, {"nucleus": "¹⁷O of atom 102", "is": "a hydroxyl's O", "neighbours_(and_how_many_O_each_metal_has)": "Ga at 1.94 Å (5 O), In at 2.18 Å (6 O), In at 2.54 Å (6 O); H at 1.022 Å", "from_the_defect_Å": 1.02, "in_the_perfect_film": "Ga at 1.88 Å (5 O), In at 2.14 Å (6 O), In at 2.35 Å (6 O), In at 2.50 Å (6 O)", "moved_from_there_Å": 0.39, "in_the_perfect_film_in_r²SCAN": {"C_Q_MHz": 4.04, "η": 0.35}, "C_Q_MHz": {"r²SCAN": -3.45, "LAK": -3.71, "HSE06": -3.46}, "η": {"r²SCAN": 0.33, "LAK": 0.29, "HSE06": 0.35}}, {"nucleus": "⁷¹Ga of atom 38", "is": "the most changed metal within 4 Å", "neighbours": "O at 1.82, 1.88, 1.94, 2.00 and 2.01 Å; nearest metal Ga at 2.99 Å", "from_the_defect_Å": 2.38, "in_the_perfect_film": "O at 1.82, 1.88, 1.90, 2.00 and 2.08 Å; nearest metal Ga at 2.99 Å", "moved_from_there_Å": 0.05, "in_the_perfect_film_in_r²SCAN": {"C_Q_MHz": -16.5, "η": 0.6}, "C_Q_MHz": {"r²SCAN": -17.6, "LAK": -17.8, "HSE06": -18.2}, "η": {"r²SCAN": 0.48, "LAK": 0.47, "HSE06": 0.46}}], "other_atoms_within_4_Å": {"columns": "the atom (and its neighbours), its distance from the defect in Å, C_Q in MHz in the perfect film in r²SCAN, the same here in r²SCAN, LAK and HSE06, and η here in r²SCAN", "rows": ["O 172 (InGa2) 1.50 4.41 3.18 3.03 3.29 0.52", "Ga 53 (5 O) 2.52 17.6 20.4 20.7 21.1 0.46", "In 28 (6 O) 2.53 -185 -103 -105 -109 0.36", "O 123 (In2Ga) 2.58 5.04 5.02 4.62 5.32 0.17", "In 25 (6 O) 2.63 -269 -248 -247 -263 0.56", "O 97 (InGa3) 2.67 2.20 2.31 2.21 2.39 0.59", "O 111 (In2Ga) 2.81 4.09 4.57 4.27 4.77 0.13", "O 92 (InGa2) 2.90 5.09 5.12 4.79 5.35 0.86", "O 152 (In2Ga) 3.05 5.67 5.73 5.28 6.00 0.64", "Ga 63 (4 O) 3.07 18.0 24.7 25.1 25.5 0.56", "In 22 (4 O) 3.15 253 248 245 264 0.45", "In 19 (5 O) 3.19 -425 -396 -393 -420 0.58", "O 114 (In3Ga) 3.37 -2.62 -2.99 -2.81 -3.15 0.60", "O 139 (In2Ga2) 3.63 1.35 1.45 1.43 1.47 0.73", "O 122 (In3) 3.65 4.07 4.72 4.32 5.03 0.47", "O 155 (In2Ga2) 3.68 -2.29 2.45 2.35 2.54 0.96", "O 128 (In3Ga) 3.70 1.71 1.93 1.90 1.94 0.64", "O 158 (In3Ga) 3.72 -1.82 -1.66 -1.58 -1.70 0.43", "O 82 (In3Ga) 3.80 2.14 -1.27 -1.27 -1.30 0.75"]}, "run_times": ["r²SCAN ground state, with core levels and field gradients, in VASP, 2 runs (180 to 181 atoms): 596 to 626 s each on 16 vCPUs (Intel Xeon).", "LAK ground state, with core levels and field gradients, in VASP (181 atoms): 1,113 s on 16 vCPUs (AMD EPYC).", "HSE06 ground state, with core levels and field gradients, in VASP (181 atoms): 3,495 s on 16 vCPUs (AMD EPYC)."]}